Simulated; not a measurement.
{"material": "Hf0.5Zr0.5O2 with Ce on 12.5% of the cation sites, as a (001) film at 0% biaxial strain", "series": ["Hf0.5Zr0.5O2 with n Ce on cation sites, in a cell of 32 formula units, as a (001) film at 0% strain: the number n changes", "Hf0.5Zr0.5O2 with 4 X on cation sites, in a cell of 32 formula units, as a (001) film at 0% strain: the element X changes", "Fluorite oxides with 4 Ce on cation sites, in a cell of 32 formula units, as a (001) film at 0% strain: the host changes", "Hf0.5Zr0.5O2 with 4 Ce on cation sites, in a cell of 32 formula units, as a (001) film: the strain changes"], "method": "Plane-wave PAW DFT in our DFT code, with static nuclei, in a neutral periodic cell of 32 formula units, Hf14Zr14Ce4O64. Structures were searched with the learned potential PET-MAD, which also proposed the steps, and relaxed on r²SCAN+rVV10's forces at the k-point (¼, ¼, ¼). Values in r²SCAN, PBEsol and LDA are each relaxed again in that functional, on its own lattice, and HSE06's are single points on the r²SCAN+rVV10 structures. Energies, gaps and charges are taken on four k-points that include Γ, after a search for lower electronic states, which also tries spin in the main method, and in the others if the gap is narrow. A gap is between the last filled and the first empty level there, a defect's included. The smooth cutoff is centred at 570 eV, or 510 eV in HSE06. The film is a bulk cell with no surfaces, whose plane is held at this strain from the same composition's stress-free polar phase (positive is tensile). It can stretch and shear out of that plane. The polar phase's long axis is a, its polar and spacer layers alternate along b, and its polar axis is c. Space groups are those of the pure oxides. Each phase was tested for a plateau by relaxing its atoms further, towards 0.001 eV/Å, and then its cell if they moved, and any fall of over 0.5 meV per formula unit was kept. The cations are in one fixed quasi-random arrangement. VASP 6.6.1 repeated the r²SCAN+rVV10 points at (¼, ¼, ¼) and 600 eV. Coordinations are Hoppe's effective ones, with their weighted bond lengths. The search for the tetragonal phase leans against forms in which Hf and Zr lose their eighth bond, and of two searches for a sevenfold phase, one that keeps it whole is preferred to one that half collapses. Each rival phase is clamped to the same plane, in the lowest of the orientations that fit it best. The polar phase has the film's named orientation, and is listed again in its own lowest one, which is the fair match for its rivals. Lattices are in the first one's axes. The orientations that are tried follow the pure phase's shape and symmetry, so with dopants or vacancies an untried one can lie lower. The other methods keep the main one's orientations, which needn't be their lowest, as the functionals differ in how far they favour a denser one. A phase that wasn't found may last in an orientation that fits less well. Two cells' levels are lined up by the mean electrostatic potential at their O atoms. There is no vibrational, surface or interface energy.", "known_errors": ["The checks against measurements give mean differences, for r²SCAN+rVV10 unless another method is named. Our marks were set beforehand. A value's is in brackets, and changes between compositions or stresses have to be within 50% of their size, with 80% going the right way.", "The polar phase's lattice constants, against measured ones of HfO2 with Ce, Y or Zr and of ZrO2: 0.6% off on 16 values (mark 1%). This met our marks.", "The HSE06 gap, against a film of Hf0.5Zr0.5O2: 6% too high on 1 value (mark 10%). This met our marks.", "The tetragonal phase's energy over the monoclinic's at 0 K, against the heats of that change in hot HfO2 and ZrO2: 28% too high on 2 values (mark 30%); the change is 98% off. This missed our marks.", "Whether the dopants with which one lab found a high remanent polarisation (Y, La, Sr, Ba, Nd, Sm and Er) favour polar over monoclinic HfO2, at 6.25%, more than those with a low one (Al, Ga, In, Mg, Co and Ni): 42 of 42 pairs go the right way. This met our marks. The order within either group wasn't tested.", "Which way HfO2's phases move with more Y, Sr, Ba, Mg or Ce, against experiment: 5 of 6 go the right way. This met our marks. The wrong one is Mg's.", "Other dopants weren't checked, nor the effects of vacancies or strain.", "VASP's r²SCAN+rVV10 differs by 6% on 23 energies (of 36 meV per formula unit on average).", "In undoped crystals, on 33 energies (of 47 meV per formula unit on average), the differences from the RPA are 6% for r²SCAN+rVV10, 33% for r²SCAN, 13% for PBEsol, 35% for LDA and 50% for HSE06.", "A doped cell's stress-free phases are searched twice, the second time harder. So a lower form may remain.", "Another quasi-random arrangement of the dopants changed 84 energies between phases by 24% on average, and 28 meV per formula unit at most."], "doubts": ["Some of these results are doubtful; see the notes after them."], "energy_over_the_polar_phase_meV_per_formula_unit": {"monoclinic (P2₁/c)": {"r²SCAN+rVV10": -4.7, "r²SCAN": -19.0, "PBEsol": -22.1, "LDA": -8.6, "HSE06": -29.4, "r²SCAN+rVV10 in VASP": -5.5, "methods_agree_on_the_sign": "yes"}, "antipolar orthorhombic (Pbca)": {"r²SCAN+rVV10": -5.8, "r²SCAN": -1.6, "PBEsol": -3.1, "LDA": -4.9, "HSE06": 0.8, "r²SCAN+rVV10 in VASP": -6.5, "methods_agree_on_the_sign": "too close to tell"}, "tetragonal (P4₂/nmc)": {"r²SCAN+rVV10": 36.1, "PBEsol": 32.1, "LDA": 21.0, "HSE06": 38.3, "r²SCAN+rVV10 in VASP": 38.1, "methods_agree_on_the_sign": "yes among these, but there is no value in r²SCAN"}, "best-oriented polar": {"r²SCAN+rVV10": 0.0, "r²SCAN": 0.0, "PBEsol": 0.0, "LDA": 0.0, "HSE06": 0.0, "r²SCAN+rVV10 in VASP": 0.0, "methods_agree_on_the_sign": "too close to tell"}}, "lowest_of_these": {"r²SCAN+rVV10": "antipolar or monoclinic (within 2 meV)", "r²SCAN": "monoclinic", "PBEsol": "monoclinic", "LDA": "monoclinic", "HSE06": "monoclinic", "r²SCAN+rVV10 in VASP": "antipolar or monoclinic (within 2 meV)"}, "changes": {"from": "Hf0.5Zr0.5O2 with Ce on 12.5% of the cation sites, stress-free", "the monoclinic (P2₁/c) phase's energy over that of the polar phase in the film's named orientation, in meV per formula unit": {"r²SCAN+rVV10": 5.6, "r²SCAN": 9.4, "PBEsol": 7.4, "LDA": 6.0, "HSE06": 12.4, "methods_agree_on_the_sign": "yes"}, "the antipolar orthorhombic (Pbca) phase's energy over that of the polar phase in the film's named orientation, in meV per formula unit": {"r²SCAN+rVV10": 1.2, "r²SCAN": 1.6, "PBEsol": 1.1, "LDA": 0.9, "HSE06": 1.7, "methods_agree_on_the_sign": "too close to tell"}, "the tetragonal (P4₂/nmc) phase's energy over that of the polar phase in the film's named orientation, in meV per formula unit": {"r²SCAN+rVV10": 5.5, "PBEsol": 6.7, "LDA": 15.7, "HSE06": 4.3, "methods_agree_on_the_sign": "yes among these, but there is no value in r²SCAN", "note": "The other case's record lists a doubt on this."}, "the polar phase's gap, in eV": {"r²SCAN+rVV10": 0.0, "r²SCAN": 0.0, "PBEsol": 0.0, "LDA": 0.0, "HSE06": 0.01, "methods_agree_on_the_sign": "too close to tell"}, "the polar phase's last filled and first empty levels, in eV": {"HSE06": [0.0, 0.0]}}, "phases": {"polar orthorhombic (Pca2₁)": {"search": "PET-MAD relaxed 17 starts, of which 17 kept this phase, and r²SCAN+rVV10 refined 1.", "r²SCAN+rVV10": {"a_b_c_A": [5.289, 5.093, 5.123], "angles_deg": [89.5, 90.0, 90.0], "volume_per_cation_site_A3": 34.5, "by_element": {"Ce": {"coordination": 6.8, "bond_A": 2.27, "bader_charge_e": 2.41}, "Hf": {"coordination": 6.8, "bond_A": 2.137, "bader_charge_e": 2.73}, "Zr": {"coordination": 6.7, "bond_A": 2.149, "bader_charge_e": 2.69}, "O": {"coordination": 3.4, "bond_A": 2.153, "bader_charge_e": -1.34}}, "mean_anion_shifts_from_fluorite_A": {"tetragonal_along_a": 0.343, "polar_along_c": 0.266, "antipolar_along_c": 0.267}, "mean_stress_in_the_plane_GPa": 0.0, "rms_shift_from_the_pure_phase_A": 0.1}, "r²SCAN": {"a_b_c_A": [5.305, 5.105, 5.138], "angles_deg": [89.6, 90.0, 90.0]}, "PBEsol": {"a_b_c_A": [5.277, 5.087, 5.116], "angles_deg": [89.5, 90.0, 90.0]}, "LDA": {"a_b_c_A": [5.23, 5.05, 5.076], "angles_deg": [89.5, 90.0, 90.0]}, "gap_eV": {"r²SCAN+rVV10": 2.3, "r²SCAN": 2.26, "PBEsol": 2.02, "LDA": 2.08, "HSE06": 3.88}}, "monoclinic (P2₁/c)": {"search": "PET-MAD relaxed 20 starts, of which 20 kept this phase, and r²SCAN+rVV10 refined 4.", "r²SCAN+rVV10": {"a_b_c_A": [5.289, 5.093, 5.307], "angles_deg": [98.3, 90.0, 90.0], "volume_per_cation_site_A3": 35.36, "by_element": {"Ce": {"coordination": 6.7, "bond_A": 2.252, "bader_charge_e": 2.41}, "Hf": {"coordination": 6.7, "bond_A": 2.132, "bader_charge_e": 2.72}, "Zr": {"coordination": 6.7, "bond_A": 2.144, "bader_charge_e": 2.68}, "O": {"coordination": 3.4, "bond_A": 2.149, "bader_charge_e": -1.33}}, "mean_stress_in_the_plane_GPa": -1.1}, "r²SCAN": {"a_b_c_A": [5.305, 5.105, 5.347], "angles_deg": [98.5, 90.0, 90.0]}, "PBEsol": {"a_b_c_A": [5.277, 5.087, 5.325], "angles_deg": [98.7, 90.0, 90.0]}, "LDA": {"a_b_c_A": [5.23, 5.05, 5.27], "angles_deg": [98.6, 90.0, 90.0]}, "gap_eV": {"r²SCAN+rVV10": 2.49, "r²SCAN": 2.43, "PBEsol": 2.2, "LDA": 2.26, "HSE06": 4.06}, "last_filled_and_first_empty_levels'_shifts_from_the_polar_phase_eV": {"HSE06": [-0.09, 0.09]}}, "antipolar orthorhombic (Pbca)": {"search": "PET-MAD relaxed 18 starts, of which 18 kept this phase, and r²SCAN+rVV10 refined 2.", "r²SCAN+rVV10": {"a_b_c_A": [5.289, 5.093, 5.076], "angles_deg": [89.7, 90.0, 90.0], "volume_per_cation_site_A3": 34.18, "by_element": {"Ce": {"coordination": 6.8, "bond_A": 2.266, "bader_charge_e": 2.41}, "Hf": {"coordination": 6.9, "bond_A": 2.139, "bader_charge_e": 2.73}, "Zr": {"coordination": 6.8, "bond_A": 2.152, "bader_charge_e": 2.69}, "O": {"coordination": 3.4, "bond_A": 2.155, "bader_charge_e": -1.34}}, "mean_stress_in_the_plane_GPa": -0.6}, "r²SCAN": {"a_b_c_A": [5.305, 5.105, 5.089], "angles_deg": [89.7, 90.0, 90.0]}, "PBEsol": {"a_b_c_A": [5.277, 5.087, 5.071], "angles_deg": [89.7, 90.0, 90.0]}, "LDA": {"a_b_c_A": [5.23, 5.05, 5.035], "angles_deg": [89.6, 90.0, 90.0]}, "gap_eV": {"r²SCAN+rVV10": 2.43, "r²SCAN": 2.38, "PBEsol": 2.14, "LDA": 2.2, "HSE06": 3.99}, "last_filled_and_first_empty_levels'_shifts_from_the_polar_phase_eV": {"HSE06": [-0.11, 0.01]}}, "tetragonal (P4₂/nmc)": {"search": "PET-MAD relaxed 25 starts, of which 24 kept this phase, and r²SCAN+rVV10 refined 4.", "r²SCAN+rVV10": {"a_b_c_A": [5.289, 5.093, 5.108], "angles_deg": [89.9, 89.9, 90.0], "volume_per_cation_site_A3": 34.39, "by_element": {"Ce": {"coordination": 7.4, "bond_A": 2.295, "bader_charge_e": 2.42}, "Hf": {"coordination": 6.3, "bond_A": 2.134, "bader_charge_e": 2.73}, "Zr": {"coordination": 6.5, "bond_A": 2.156, "bader_charge_e": 2.69}, "O": {"coordination": 3.2, "bond_A": 2.16, "bader_charge_e": -1.34}}, "mean_stress_in_the_plane_GPa": 1.2, "rms_shift_from_the_pure_phase_A": 0.09, "share_of_Hf_and_Zr_with_eight_bonds_of_those_that_vacancies_allow": 1}, "PBEsol": {"a_b_c_A": [5.277, 5.087, 5.096], "angles_deg": [90.0, 89.8, 90.0]}, "LDA": {"a_b_c_A": [5.23, 5.05, 5.052]}, "gap_eV": {"r²SCAN+rVV10": 2.58, "PBEsol": 2.28, "LDA": 2.34, "HSE06": 4.09}, "last_filled_and_first_empty_levels'_shifts_from_the_polar_phase_eV": {"HSE06": [-0.18, 0.04]}}, "best-oriented polar": {"search": "PET-MAD relaxed 18 starts, of which 18 kept this phase, and r²SCAN+rVV10 refined 2.", "r²SCAN+rVV10": {"a_b_c_A": [5.289, 5.093, 5.123], "angles_deg": [89.6, 90.0, 90.0], "volume_per_cation_site_A3": 34.5, "by_element": {"Ce": {"coordination": 6.8, "bond_A": 2.27, "bader_charge_e": 2.41}, "Hf": {"coordination": 6.8, "bond_A": 2.137, "bader_charge_e": 2.73}, "Zr": {"coordination": 6.7, "bond_A": 2.149, "bader_charge_e": 2.69}, "O": {"coordination": 3.4, "bond_A": 2.153, "bader_charge_e": -1.34}}, "mean_stress_in_the_plane_GPa": 0.0}, "r²SCAN": {"a_b_c_A": [5.305, 5.105, 5.138], "angles_deg": [89.6, 90.0, 90.0]}, "PBEsol": {"a_b_c_A": [5.277, 5.087, 5.116], "angles_deg": [89.5, 90.0, 90.0]}, "LDA": {"a_b_c_A": [5.23, 5.05, 5.076], "angles_deg": [89.5, 90.0, 90.0]}, "gap_eV": {"r²SCAN+rVV10": 2.3, "r²SCAN": 2.26, "PBEsol": 2.02, "LDA": 2.08, "HSE06": 3.88}, "last_filled_and_first_empty_levels'_shifts_from_the_polar_phase_eV": {"HSE06": [0.0, 0.0]}}, "non-polar orthorhombic (Pbcn)": {"not_found": "It wasn't found without stress, so it wasn't tried as a film."}}, "r²SCAN+rVV10_structure_of_the_polar_phase": {"cell_A": [[10.577, 0.0, 0.0], [0.0, 10.186, 0.0], [0.0, 0.081, 10.247]], "fractional_positions": {"Ce": "0.0098 0.0006 0.0052; 0.2411 0.5008 0.2553; 0.5097 0.5018 0.5062; 0.4915 0.7525 0.7576", "Hf": "0.0143 0.0095 0.4985; 0.9830 0.2432 0.7494; 0.0138 0.5102 0.5039; 0.9831 0.7377 0.2518; 0.2643 0.2382 0.4994; 0.2641 0.7482 0.5019; 0.4835 0.2376 0.2419; 0.4844 0.2386 0.7509; 0.5154 0.5037 0.0015; 0.4866 0.7453 0.2504; 0.7355 0.0136 0.7456; 0.7659 0.2446 0.0006; 0.7688 0.2417 0.4981; 0.7648 0.7370 0.9987", "Zr": "0.9830 0.2444 0.2522; 0.0147 0.5091 0.9969; 0.9837 0.7422 0.7454; 0.2365 0.0072 0.2524; 0.2308 0.0124 0.7465; 0.2648 0.2388 0.9930; 0.2334 0.5101 0.7492; 0.2646 0.7392 0.0039; 0.5186 0.0105 0.9998; 0.5159 0.0141 0.4942; 0.7354 0.0090 0.2498; 0.7338 0.5097 0.2490; 0.7392 0.5045 0.7529; 0.7660 0.7440 0.4979", "O": "0.1374 0.1438 0.1277; 0.1156 0.1464 0.3764; 0.1310 0.1479 0.6232; 0.1185 0.1497 0.8697; 0.0636 0.4059 0.1735; 0.1746 0.4072 0.4438; 0.0657 0.4121 0.6839; 0.1829 0.4097 0.9293; 0.1265 0.6501 0.1234; 0.1119 0.6477 0.3807; 0.1326 0.6470 0.6246; 0.1149 0.6427 0.8730; 0.0718 0.9062 0.1950; 0.1829 0.9159 0.4366; 0.0628 0.9131 0.6778; 0.1848 0.9039 0.9217; 0.3858 0.1015 0.1219; 0.3665 0.1090 0.3720; 0.3834 0.1130 0.6204; 0.3672 0.1049 0.8701; 0.3229 0.3330 0.1626; 0.4139 0.3447 0.4030; 0.3252 0.3479 0.6675; 0.4331 0.3395 0.9235; 0.3931 0.6126 0.1238; 0.3655 0.6243 0.3766; 0.3729 0.6132 0.6283; 0.3641 0.6031 0.8813; 0.3165 0.8395 0.1845; 0.4339 0.8478 0.4286; 0.3141 0.8516 0.6726; 0.4282 0.8446 0.9437; 0.6342 0.1447 0.1222; 0.6157 0.1484 0.3713; 0.6356 0.1534 0.6228; 0.6163 0.1433 0.8732; 0.5652 0.4088 0.1781; 0.6833 0.4044 0.4242; 0.5726 0.4064 0.6946; 0.6831 0.4076 0.9348; 0.6354 0.6452 0.1268; 0.6207 0.6523 0.3730; 0.6436 0.6401 0.6274; 0.6211 0.6353 0.8834; 0.5714 0.9103 0.1784; 0.6839 0.9134 0.4267; 0.5698 0.9264 0.6718; 0.6778 0.9009 0.9168; 0.8786 0.1158 0.1306; 0.8661 0.1075 0.3772; 0.8846 0.1078 0.6242; 0.8586 0.1139 0.8710; 0.8162 0.3451 0.1763; 0.9313 0.3445 0.4277; 0.8204 0.3427 0.6729; 0.9315 0.3416 0.9252; 0.8825 0.6083 0.1247; 0.8666 0.6071 0.3750; 0.8859 0.6086 0.6248; 0.8659 0.6035 0.8756; 0.8245 0.8491 0.1668; 0.9316 0.8439 0.4258; 0.8151 0.8449 0.6751; 0.9263 0.8313 0.9200"}}, "notes_on_the_results": {"doubts": ["In r²SCAN, the tetragonal phase distorted past our own limits for counting it as that phase. It ended 0.32 Å rms from the pure tetragonal phase, with 0 atoms over 0.7 Å from its sites, and 40% of the way to the polar phase."]}, "run_times": ["one phase's search with PET-MAD, and its r²SCAN+rVV10 relaxations in our DFT code, 5 runs (96 atoms): 194 to 354 s each on 4 vCPUs (AMD EPYC).", "one phase's search with PET-MAD, and its r²SCAN+rVV10 relaxations in our DFT code, 5 runs (96 atoms): 190 to 460 s each on 8 vCPUs (AMD EPYC, Intel Xeon).", "tighter r²SCAN+rVV10 relaxations of the phases in our DFT code, 6 runs (96 atoms): 65 to 155 s each on 8 vCPUs (AMD EPYC 9755, Intel Xeon).", "one phase's r²SCAN+rVV10 relaxations in our DFT code as a clamped film, with starts and steps from PET-MAD, 5 runs (96 atoms): 144 to 1,245 s each on 8 vCPUs (AMD EPYC, AMD EPYC 9755, Intel Xeon).", "r²SCAN+rVV10 single points in our DFT code, with a search for lower electronic states and Bader charges (96 atoms): 2,645 s on 8 vCPUs (AMD EPYC 9755).", "the phases, bands and saddle relaxed again in r²SCAN, in our DFT code, with steps from PET-MAD (96 atoms): 2,582 s on 8 vCPUs (AMD EPYC 9755).", "tighter r²SCAN relaxations of the phases in our DFT code (96 atoms): 326 s on 8 vCPUs (AMD EPYC 9755).", "r²SCAN single points in our DFT code, with a search for lower electronic states (96 atoms): 1,124 s on 8 vCPUs (AMD EPYC 9755).", "the phases, bands and saddle relaxed again in PBEsol, in our DFT code, with steps from PET-MAD (96 atoms): 1,517 s on 8 vCPUs (AMD EPYC 9755).", "tighter PBEsol relaxations of the phases in our DFT code (96 atoms): 231 s on 8 vCPUs (AMD EPYC 9755).", "PBEsol single points in our DFT code, with a search for lower electronic states (96 atoms): 527 s on 8 vCPUs (AMD EPYC 9755).", "the phases, bands and saddle relaxed again in LDA, in our DFT code, with steps from PET-MAD (96 atoms): 1,717 s on 8 vCPUs (AMD EPYC 9755).", "tighter LDA relaxations of the phases in our DFT code (96 atoms): 206 s on 8 vCPUs (AMD EPYC 9755).", "LDA single points in our DFT code, with a search for lower electronic states (96 atoms): 501 s on 8 vCPUs (AMD EPYC 9755).", "HSE06 single points in our DFT code, with a search for lower electronic states (96 atoms): 111 s on one H100."]}